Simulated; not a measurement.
{"formula": "LaAcIn2Se4", "space_group": "P2/m", "property": "effective masses", "method": {"name": "r²SCAN+rVV10 without spin–orbit coupling or phonons, as the bare bands' conductivity masses, averaged over each edge's carriers at 300 K", "program": "The DFT code and BoltzTraP2 26.3.1", "known_error": "In our tests against HSE06 with spin–orbit coupling, r²SCAN's mean masses were 8% off for the electrons of 12 semiconductors and 13% off for the holes of nine, which were mostly too light."}, "notes": ["A carrier's mass is the harmonic mean over directions.", "The distance to the next band is the least at one k-point, among the states within 0.1 eV of the edge.", "Coordinates of k are in the reciprocal axes of the conventional cell.", "The remaining notes are on the crystal's structure and ground state.", "The gap in r²SCAN+rVV10 is typically 20 to 30% too narrow, by our tests."], "structure": {"cell": {"a": 7.69, "b": 4.439, "c": 8.01, "beta": 108.66}, "sites": [["La", "1a", 0, 0, 0], ["In", "1f", 0, 0.5, 0.5], ["In", "1g", 0.5, 0, 0.5], ["Ac", "1e", 0.5, 0.5, 0], ["Se", "2m", 0.2514, 0, 0.7771], ["Se", "2n", 0.2325, 0.5, 0.2194]], "relaxed_in": "r²SCAN+rVV10", "starting_structure": "a calculated one from the Alexandria database"}, "values": {"electron_mass_mₑ": 0.93, "electron_masses_by_direction_mₑ": {"at 13° from a": 0.67, "along b": 0.95, "at 13° from the normal to the ab plane": 1.5}, "electron_density_of_states_mass_mₑ": 0.99, "effective_density_of_conduction_states_at_300_K_per_cm3": 2.5e+19, "conduction_bottom_at": "zone-boundary point k = (0.5, 0.5, −0.5)", "distance_to_the_next_conduction_band_eV": 0.1, "hole_mass_mₑ": 0.3, "hole_masses_by_direction_mₑ": {"normal to the ab plane": 0.2, "along b": 0.4, "along a": 0.42}, "hole_density_of_states_mass_mₑ": 0.31, "effective_density_of_valence_states_at_300_K_per_cm3": 4.3e+18, "valence_top_at": "zone-boundary point k = (0, 0, 0.5)", "distance_to_the_next_valence_band_eV": 0.41}, "ground_state": {"method": "r²SCAN+rVV10", "program": "dft", "energy_above_hull_meV_per_atom": 129, "magnetic_order": "none"}, "run_times": {"this_property": ["r²SCAN+rVV10 single point with band energies (8 atoms, 36 k-points, bands at 63 k-points): 33 s on 4 vCPUs (Intel Xeon).", "r²SCAN+rVV10 single point with band energies, 5 runs (8 atoms, 36 k-points): from 8 s (bands at 107 k-points) to 28 s (bands at 265 k-points) on 16 vCPUs, summing to 99 s.", "BoltzTraP2, band interpolation and Boltzmann transport (8 atoms, 5 bands, 674 irreducible k-points): 23 s on 4 vCPUs (AMD EPYC).", "Together these used 30 vCPU-minutes."]}}